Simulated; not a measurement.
{"material": "amorphous Sb₄₆Te₃₉Se₁₅", "family": "selector and phase-change alloys", "design": {"base": "Sb", "second": "Te", "second_percent": 39, "third": "Se", "third_percent": 15, "fourth": null, "fourth_percent": 0}, "nominal_atomic_percent": {"Sb": 46.0, "Se": 15.0, "Te": 39.0}, "method": "One cell of this glass, which learned potentials quenched from the melt and DFT then relaxed. One cell's values scatter about the glass's. The melts were cooled under a load, which was chosen to bring six trial glasses near their measured densities. So fast a quench leaves more disorder than a real glass has, and the composition may really crystallise or unmix. VASP then calculated the cells in r²SCAN+rVV10 at one k-point, without spin. A cell counts as relaxed if no force is over 0.15 eV/Å. A learned potential proposes how the ions follow a strain or a field, and directions in which it slides are pinned. That can leave one cell's modulus a fifth too high. The moduli are Voigt's averages, an upper bound. Neighbours are counted within 0.4 Å of the sum of their covalent radii but not across four-membered rings, and their means are over the atoms. The mean bond length averages each kind of bond's median. The formation energy is from the elements' crystals and molecules, whose runs had their own cutoff and k-meshes, with no correction. The electrons' responses are plain r²SCAN's. The spectrum is of independent electrons on a finer mesh, with the empty bands raised by HSE06's shift. Tauc's line is fitted where α is 100,000 to 400,000 per cm. The index is at 1550 nm, from that spectrum alone. The index leaves out the defects' absorption, below the Tauc gap or under 0.25 eV in r²SCAN. A nearly gapless cell's index can be a fifth from the others'.", "check_against_measurements": {"summary": "Against measurements on chalcogenide films and glasses, this method's mean error, and its root-mean-square error in a change, were: density 3% low and 4% (32 cases, and 1 with no value); Young's modulus 14% low and 20% (32 cases); index 7% high and 11% (18 cases); dielectric constant κ 4% high and 24% (8 cases, and 2 with no value); Tauc gap 22% low and 29% (27 cases). Over amorphous materials of all sorts, they were 1% high and 2% for 50 bond lengths, and 1% high and 13% for 53 coordination numbers. Between like materials the Tauc gap did no better than predicting no change. There were too few cases to judge dielectric constant κ. No formation energy or thermal conductivity was compared.", "properties": {"density": {"bar": "met", "least_change_taken_as_resolved": "10%"}, "Young's modulus": {"bar": "missed, with an error in a change of 20%, against a bar of 13% and 44% for predicting no change", "least_change_taken_as_resolved": "22%"}, "refractive index": {"bar": "missed, with an error in a change of 11%, against a bar of 3.5% and 22% for predicting no change", "least_change_taken_as_resolved": "13%"}, "mean bond length": {"bar": "missed, with an error in a change of 2.7% among films, against a bar of 2% and 22% for predicting no change", "least_change_taken_as_resolved": "4%"}, "mean coordination number": {"bar": "missed, with an error in a change of 13% (15% among films), against a bar of 10% and 69% for predicting no change", "least_change_taken_as_resolved": "17%"}}, "failed": {"Tauc gap, between like materials": "an error in a change of 29%, against a bar of 9% and 24% for predicting no change"}}, "atoms_in_the_cell": {"Sb": 46, "Se": 15, "Te": 39}, "density_g_per_cm3": 5.748, "youngs_modulus_gpa": 20.946, "mean_coordination": 2.72, "mean_bond_length_angstrom": 2.852, "formation_energy_ev_per_atom": -0.035, "refractive_index": 5.205, "tauc_gap_ev": 0.563, "bulk_modulus_gpa": 17.62, "shear_modulus_gpa": 8.045, "hse06_gap_between_levels_at_gamma_ev": 0.827, "failures": ["It gave no response to a field. The electrons didn't reach self-consistency."], "structure_from_the_learned_potential": {"cubic_cell_side_angstrom": 14.829, "positions_angstrom": {"Sb": [[10.671, 10.242, 5.429], [5.255, 8.953, 11.313], [13.682, 13.136, 5.331], [5.763, 13.66, 11.576], [5.627, 9.895, 4.324], [9.638, 5.485, 13.084], [14.321, 5.874, 10.558], [5.417, 6.639, 9.578], [1.06, 9.882, 7.797], [12.227, 7.453, 3.498], [3.284, 9.893, 13.812], [9.406, 10.002, 14.765], [3.42, 13.859, 9.678], [13.766, 5.116, 0.028], [14.191, 4.567, 6.11], [8.01, 13.87, 1.0], [0.925, 4.443, 2.202], [2.248, 7.171, 13.505], [6.713, 10.839, 8.243], [4.677, 4.226, 0.972], [12.108, 13.999, 14.232], [1.527, 14.751, 13.058], [5.989, 4.524, 13.221], [10.673, 0.883, 10.722], [1.89, 1.345, 5.938], [1.987, 12.591, 7.353], [0.627, 8.796, 2.176], [14.711, 0.566, 2.138], [9.334, 5.218, 5.583], [6.893, 2.082, 3.741], [10.2, 3.651, 1.649], [10.549, 3.912, 9.289], [13.553, 12.739, 10.575], [3.606, 0.496, 1.765], [7.41, 2.04, 9.943], [14.761, 10.226, 5.118], [11.454, 1.674, 5.852], [10.302, 13.214, 9.352], [7.473, 13.462, 5.204], [10.122, 11.007, 12.133], [4.758, 2.772, 8.84], [9.265, 7.807, 9.184], [3.477, 5.423, 5.653], [3.695, 7.906, 7.129], [13.924, 8.585, 11.471], [5.324, 8.876, 0.689]], "Se": [[9.843, 10.12, 7.905], [4.37, 10.62, 9.39], [0.376, 6.115, 4.253], [14.417, 2.334, 4.804], [12.616, 14.238, 3.109], [14.757, 7.977, 14.46], [11.52, 4.414, 4.45], [0.049, 13.518, 0.328], [9.746, 8.109, 4.179], [8.38, 11.176, 4.368], [7.619, 9.892, 10.673], [3.13, 9.118, 4.816], [6.128, 1.344, 12.117], [13.014, 8.427, 5.883], [8.898, 3.185, 14.192]], "Te": [[9.455, 14.121, 12.788], [10.724, 6.377, 0.798], [7.829, 5.07, 10.327], [12.768, 2.392, 0.58], [8.844, 2.531, 6.679], [9.351, 0.728, 2.96], [2.377, 10.885, 1.523], [11.986, 4.313, 11.774], [6.115, 1.601, 0.974], [10.805, 8.172, 11.572], [6.513, 8.209, 6.53], [14.617, 14.157, 8.074], [2.498, 2.571, 14.821], [1.816, 7.974, 10.642], [12.795, 9.966, 2.163], [5.893, 4.383, 6.739], [0.706, 4.359, 12.684], [3.538, 2.511, 3.904], [2.882, 6.47, 1.676], [4.701, 0.39, 7.284], [4.003, 13.538, 13.946], [1.913, 4.132, 7.61], [6.817, 11.024, 14.358], [1.561, 13.66, 4.274], [1.365, 12.248, 11.596], [11.359, 6.244, 7.912], [7.496, 13.868, 8.884], [6.855, 7.217, 13.632], [10.336, 12.195, 1.452], [13.334, 9.975, 8.986], [2.246, 1.407, 10.478], [5.9, 13.134, 2.802], [7.592, 4.742, 3.084], [3.908, 5.026, 11.313], [13.341, 0.571, 11.874], [5.035, 12.091, 6.007], [10.745, 13.676, 6.559], [12.764, 11.38, 13.192], [12.756, 2.297, 8.334]]}}, "structure_relaxed_by_dft": {"cubic_cell_side_angstrom": 15.034, "positions_angstrom": {"Sb": [[10.56, 10.349, 5.35], [5.325, 9.134, 11.227], [13.658, 13.528, 5.727], [5.943, 13.867, 11.574], [4.937, 10.099, 4.229], [9.848, 5.449, 13.339], [14.455, 5.88, 10.774], [5.711, 6.826, 9.484], [0.817, 9.921, 7.975], [12.537, 7.723, 3.554], [3.415, 10.09, 13.83], [9.508, 10.141, 15.022], [3.538, 14.111, 9.799], [14.207, 5.221, 0.059], [14.432, 4.7, 6.183], [8.189, 14.134, 1.025], [1.087, 4.637, 2.365], [2.41, 7.314, 13.65], [6.714, 11.045, 8.179], [4.743, 4.313, 0.853], [12.359, 14.086, 14.5], [1.691, 14.931, 13.209], [5.986, 4.647, 13.212], [10.798, 0.722, 10.982], [1.782, 1.349, 6.016], [1.852, 12.593, 7.638], [1.136, 8.888, 2.296], [14.734, 0.347, 2.292], [9.537, 5.281, 5.595], [7.161, 2.178, 3.768], [10.556, 3.63, 1.581], [10.814, 3.951, 9.397], [13.799, 12.839, 10.84], [3.703, 0.534, 1.859], [7.506, 2.091, 10.034], [14.659, 10.653, 5.386], [11.747, 1.877, 5.847], [10.457, 13.306, 9.4], [7.349, 13.426, 5.028], [10.231, 11.062, 12.374], [4.839, 2.848, 8.995], [9.343, 7.953, 9.216], [3.585, 5.585, 5.908], [3.725, 7.898, 7.644], [14.086, 8.567, 11.826], [5.473, 9.031, 0.49]], "Se": [[9.84, 10.203, 7.911], [4.407, 10.919, 9.47], [0.368, 6.35, 4.3], [14.651, 2.577, 4.691], [12.624, 14.392, 3.362], [0.106, 7.952, 14.718], [11.757, 4.413, 4.552], [14.881, 13.534, 0.469], [9.952, 8.258, 3.905], [8.157, 11.066, 4.387], [7.676, 10.076, 10.588], [2.51, 9.373, 4.774], [6.32, 1.323, 12.239], [12.965, 8.733, 6.029], [9.09, 3.182, 14.445]], "Te": [[9.587, 14.194, 13.005], [11.12, 6.376, 0.8], [8.182, 4.8, 10.768], [13.076, 2.345, 0.555], [9.069, 2.64, 6.67], [9.513, 0.715, 2.966], [2.61, 11.09, 1.345], [12.194, 4.28, 11.931], [6.22, 1.645, 1.04], [10.844, 8.24, 11.633], [6.16, 8.467, 6.326], [14.911, 14.38, 8.393], [2.565, 2.652, 0.115], [1.74, 8.136, 10.892], [13.356, 10.155, 2.307], [6.005, 4.448, 6.961], [0.836, 4.501, 12.803], [3.66, 2.391, 4.125], [3.141, 6.621, 1.775], [4.54, 0.411, 7.423], [4.163, 13.896, 14.136], [1.886, 4.205, 7.691], [6.96, 11.161, 14.414], [1.413, 13.826, 4.528], [1.373, 12.381, 11.92], [11.576, 6.346, 8.106], [7.643, 13.934, 9.009], [6.928, 7.289, 13.649], [10.536, 12.293, 1.519], [13.419, 10.015, 9.383], [2.413, 1.426, 10.872], [5.927, 13.222, 2.617], [7.894, 4.813, 3.134], [4.044, 5.217, 11.146], [13.465, 0.498, 12.075], [4.862, 12.374, 6.004], [10.771, 14.012, 6.716], [12.889, 11.461, 13.381], [13.136, 2.45, 8.293]]}}, "run_times": ["melt and quench on a learned NEP in LAMMPS, and an anneal on PET-MAD-S 1.6, 6 runs (100 atoms): 924 to 1,242 s each on 4 vCPUs (AMD EPYC).", "r²SCAN+rVV10 relaxation in VASP, 5 runs (100 atoms): 1,068 to 1,898 s each on 16 vCPUs (AMD EPYC, Intel Xeon).", "r²SCAN response to a field in VASP, 2 runs (100 atoms): 3,010 to 3,272 s each on 16 vCPUs (AMD EPYC).", "r²SCAN+rVV10 force constants in VASP, 2 runs (100 atoms): 546 to 1,030 s each on 16 vCPUs (AMD EPYC).", "r²SCAN+rVV10 elastic constants in VASP, 5 runs (100 atoms): 958 to 1,652 s each on 16 vCPUs (AMD EPYC).", "HSE06 levels in VASP, 4 runs (100 atoms): 196 to 252 s each on 16 vCPUs (AMD EPYC).", "r²SCAN optical spectrum in VASP, 4 runs (100 atoms): 545 to 1,186 s each on 16 vCPUs (AMD EPYC, Intel Xeon).", "r²SCAN response to a field in VASP, with no result, 2 runs: 92 to 8,057 s each on 16 vCPUs (Intel Xeon)."]}